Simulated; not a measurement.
{"capacitor": "A film of wurtzite Zn₀.₆₇Mg₀.₃₃O (0001), 8 cation planes thick, at the polar bulk's lattice, between N-ended TaN(111) electrodes", "model": "It's a periodic stack at 0 K, which starts as one domain with abrupt, coherent interfaces, though the search may move their outermost anions. One slab of the electrode joins the film's top to the next image's bottom, which shorts the capacitor. The cell's area is 27.2 Å², each plane has 3 of the film's cations, and the electrodes are strained onto it. The alloy is one ordered arrangement, with the same composition in every layer, and its rarer cations in zigzag chains of neighbours across the film, so its gap can differ from a random alloy's. Unless a change is named, the film starts stoichiometric, in whole bilayers. Polarisation is counted from the flat, layered form's, so it points to the metal-polar face.", "method": "Plane-wave PAW DFT in VASP 6.6.1 at 520 eV, with 6 irreducible k-points, Gaussian smearing of 0.15 eV and no spin. For each face the learned potential PET-MAD proposed structures, from a basin-hopping search of the registry and the outermost atoms' places, at one orientation of the electrode. Where it found several low ones, they were ranked by three DFT steps each, in a film of 6 cation planes whose middle was held as in the bulk. The whole stack's atoms and its third cell vector were then relaxed in r²SCAN+rVV10, with PET-MAD proposing the steps. Every other method is a single point on that structure. A barrier is the distance from the Fermi level to the film's band edge, extrapolated to its outermost cations along the straight line of the electrostatic potential at its middle's atoms, whose slope is the field. In a polar (001) fluorite that line is fitted with a tail from each face, which falls to 31% a plane, so its field is the one that the middle would have without the faces' distortions. r²SCAN+rVV10's edges are those of a crystal that repeats the film's middle, on a Γ-centred mesh and without spin–orbit coupling. Each other method's edges are those, moved by its difference from r²SCAN+rVV10 in the bulk. r²SCAN+rVV10, PBEsol, LDA and RPBE, whose gaps are too small, are each self-consistent in the whole stack. The values with HSE06's edges keep r²SCAN+rVV10's potential and Fermi level in the stack. The polarisation is the Berry phase of the crystal that repeats the middle, and the displacement field adds the electrons' response to the film's field, by PBEsol's optical permittivity. A layer's offset is null where it lacks a fifth or more of the bulk's anions. A contact is a pair within 1.2 times the sum of its covalent radii, and isn't a bond where anions lie between two metals.", "known_errors": "These ideal interfaces miss our marks against measured ones, which are rough, oxidised and full of defects. Our 52 barriers with HSE06's edges are a mean of 0.6 eV (28%) off, counting three that we couldn't calculate as wholly wrong, and their changes between electrodes 0.47 eV (94%), with 71% of signs right. In GaN the Fermi level always came out too near the valence band, by up to 1.2 eV. In our own tests, HSE06 in the whole stack differed from its edges alone by a mean of 0.15 eV, and by up to 0.7 (25%). An electrode twice as thick moved two stacks' barriers by up to 0.07 eV (3%), and Quantum ESPRESSO matched VASP's PBEsol barriers to a mean of 0.01 eV (under 1%). The barriers' changes on switching also miss our mark. Eight are a mean of 0.7 eV (130%) from measured ones, which is worse than guessing no change. SrRuO₃'s screening length on BaTiO₃ is 2.1 and 3.4 times two measured ones. An electrode twice as thick moved two stacks' changes by 0.05 eV (14 and 10%). Faces of nearly the same energy can have very different barriers, and the search can miss a lower one. Between HfO₂, Hf₀.₅Zr₀.₅O₂ and ZrO₂ on one electrode, beyond the usual shift between those films, 30% of the barriers differed by over 0.25 eV (14% of their mean), and the worst by 2.5 eV, which can reverse the change on switching. So such a difference may come from the face that was found, and not from the film or electrode.", "numerical_checks": "The relaxation took 16 DFT points, and left a largest force of 0.022 eV/Å. A single point with spin ended with no moment over 0.05 µB. A finer k-mesh moves PBEsol's barriers by up to 0.112 eV (6.9% of its gap), and the voltage across the film from 0.468 to 0.433 V (by 8%).", "doubts": ["Some of these results are doubtful; see the notes after them."], "the_film's_bulk": {"lattice": "stress-free", "atoms_in_its_cell": 12, "that_cell's_r²SCAN+rVV10_edges_A": [5.607, 5.609, 5.167], "angles_deg": [90.0, 90.0, 120.0], "gaps_eV": {"r²SCAN+rVV10": 2.15, "PBEsol": 1.62, "LDA": 1.66, "RPBE": 1.83, "HSE06": 3.45}, "the_polar_phase's_r²SCAN+rVV10_polarisation_across_the_film_uC_per_cm2": 82.8, "its_PBEsol_optical_permittivity": 4.1}, "the_electrodes": {"crystal": "rock-salt TaN", "face": "N-ended TaN(111)", "r²SCAN+rVV10_bulk_a_b_c_A": [4.387, 4.387, 4.387], "principal_strains_to_fit_the_film_percent": [4.4, 4.4], "atomic_planes": 7, "atoms_in_its_first_plane": {"N": 3}}, "on_switching": {"about": "The downward state is the upward one inverted. Each polarity has its own lowest interfaces, so these include any change in their bonding or registry, which a real electrode may not follow. The effective screening length is ε₀ times the barrier's change over the displacement field's, and is negative where that bonding outweighs the imperfect screening.", "either_electrode": {"electron_barrier_with_the_polarisation_pointing_away_less_towards_it_eV": {"r²SCAN+rVV10": -0.59, "PBEsol": -0.47, "LDA": -0.47, "RPBE": -0.53, "the_methods_agree_in_sign": "yes", "PBEsol_on_a_finer_k-mesh": -0.43}, "r²SCAN+rVV10_effective_screening_length_A": -0.031}}, "polarised_upwards": {"outcome": "It stays polar, with 101% of the bulk's polarisation across its middle.", "between_the_outermost_cation_planes_A": 18.12, "barriers_at_the_bottom_and_top_eV": {"r²SCAN+rVV10": {"for_electrons": [-0.62, -0.04], "for_holes": [2.77, 2.18]}, "PBEsol": {"for_electrons": [-0.65, -0.18], "for_holes": [2.27, 1.8]}, "LDA": {"for_electrons": [-0.63, -0.17], "for_holes": [2.3, 1.83]}, "RPBE": {"for_electrons": [-0.62, -0.09], "for_holes": [2.45, 1.92]}, "PBEsol_on_a_finer_k-mesh": {"for_electrons": [-0.54, -0.1], "for_holes": [2.16, 1.73]}}, "upward_field_in_the_film_MV_per_cm": {"r²SCAN+rVV10": 3.2, "PBEsol": 2.6, "LDA": 2.6, "RPBE": 2.9}, "r²SCAN+rVV10_in_the_middle": {"upward_polarisation_of_its_structure_at_no_field_uC_per_cm2": 83.9, "upward_displacement_field_uC_per_cm2": 85.1, "strain_across_the_film_percent": 0.1}, "r²SCAN+rVV10_cation_planes_from_the_bottom": {"height_A": [0.0, 2.59, 5.17, 7.76, 10.34, 12.93, 15.52, 18.12], "cations'_offset_above_their_layer's_anions_A": [0.56, 0.62, 0.62, 0.62, 0.62, 0.62, 0.62, 0.63], "that_offset_in_the_bulk_A": [0.61, 0.61, 0.61, 0.61, 0.61, 0.61, 0.61, 0.61], "states_at_the_Fermi_level_per_eV_and_cation": [0.0066, 0.003, 0.0031, 0.0024, 0.0016, 0.00085, 0.00075, 0.0078], "cations'_mean_Bader_charge_e": [1.4, 1.4, 1.41, 1.41, 1.41, 1.41, 1.41, 1.39]}, "r²SCAN+rVV10_interfaces": {"bottom": {"outermost_cations_to_the_electrode's_first_plane_A": 2.86, "that_plane's_buckling_A": 0.01, "outermost_non-metals'_heights_beyond_those_cations_A": {"O": [0.55, 0.57, 0.57]}, "contacts_from_the_film_to_the_electrode": [{"pair": "O–Ta", "per_nm2": 11.0, "shortest_and_mean_A": [2.11, 2.2]}, {"pair": "Zn–Ta", "per_nm2": 7.3, "shortest_and_mean_A": [2.89, 2.93]}, {"pair": "Mg–Ta", "per_nm2": 3.7, "shortest_and_mean_A": [2.96, 2.96]}], "Bader_charge_of_the_electrode's_nearer_half_e_per_nm2": 2.51, "outermost_non-metals'_mean_Bader_charges_e": {"O": -1.37}, "search": "PET-MAD relaxed 192 structures, and DFT tried 4. In J/m² over the chosen one they had 0.00, 0.18, 0.13, 0.23 in r²SCAN+rVV10, roughly, and 0.00, 0.09, 0.12, 0.25 on PET-MAD."}, "top": {"outermost_cations_to_the_electrode's_first_plane_A": 2.03, "that_plane's_buckling_A": 0.05, "outermost_non-metals'_heights_beyond_those_cations_A": {"O": [-0.63, -0.63, -0.63]}, "contacts_from_the_film_to_the_electrode": [{"pair": "Zn–N", "per_nm2": 7.3, "shortest_and_mean_A": [2.01, 2.01]}, {"pair": "Mg–N", "per_nm2": 3.7, "shortest_and_mean_A": [2.08, 2.08]}, {"pair": "Zn–Ta", "per_nm2": 7.3, "shortest_and_mean_A": [3.33, 3.38]}, {"pair": "Mg–Ta", "per_nm2": 11.0, "shortest_and_mean_A": [3.43, 3.58]}], "Bader_charge_of_the_electrode's_nearer_half_e_per_nm2": -2.68, "outermost_non-metals'_mean_Bader_charges_e": {"O": -1.41}, "search": "PET-MAD relaxed 192 structures, and DFT tried 2. In J/m² over the chosen one they had 0.00, 0.01 in r²SCAN+rVV10, roughly, and 0.00, 0.24 on PET-MAD."}}, "r²SCAN+rVV10_structure": {"formula": "O24Mg8Zn16N12Ta9", "cell_A": [[5.607, 0.0, 0.0], [-2.804, 4.858, 0.0], [1.66, -0.062, 29.859]], "atoms_x_y_z_A": "N 3.95 0.04 -5.15; N 0.91 1.78 -5.13; N 3.74 3.15 -4.99; Ta 2.03 3.04 -3.81; Ta -0.79 1.51 -3.74; N 2.87 1.50 -2.87; N 0.05 3.20 -2.86; N -2.72 4.82 -2.85; Ta -0.83 4.72 -2.05; O 0.67 4.83 -0.57; O -1.73 3.44 -0.57; O 1.05 1.40 -0.55; Mg 2.59 4.85 -0.06; Zn 2.90 1.82 -0.01; Zn 0.12 2.98 0.06; O 5.55 0.00 1.92; O 2.81 1.66 1.96; O -0.01 3.22 2.00; Mg 1.84 0.01 2.49; Zn 4.66 1.61 2.63; Zn 1.86 3.25 2.63; O 1.81 0.02 4.48; O 4.64 1.63 4.59; O 1.84 3.27 4.59; Zn -0.05 3.28 5.16; Zn 2.75 1.62 5.16; Mg 5.58 0.02 5.18; O -0.05 3.28 7.13; O 5.59 0.02 7.14; O 2.76 1.63 7.14; Zn 4.64 1.65 7.75; Zn 1.83 3.26 7.75; Mg 1.84 0.03 7.78; O 4.61 1.63 9.72; O 1.81 3.26 9.72; O 1.80 0.02 9.73; Mg 5.54 0.02 10.34; Zn -0.06 3.25 10.34; Zn 2.74 1.64 10.34; O 5.56 0.00 12.31; O -0.06 3.25 12.32; O 2.74 1.61 12.32; Zn 4.62 1.62 12.92; Zn 1.81 3.24 12.92; Mg 1.81 0.00 12.94; O 4.61 1.61 14.89; O 1.80 3.24 14.90; O -1.02 4.85 14.91; Zn -0.07 3.23 15.51; Mg 2.72 4.85 15.52; Zn 2.74 1.62 15.52; O -0.06 3.22 17.48; O 2.75 4.84 17.49; O 2.76 1.60 17.49; Mg -0.98 4.85 18.08; Zn 1.81 3.21 18.12; Zn 4.63 1.61 18.16; N 1.82 3.19 20.12; N 1.79 0.00 20.16; N 4.62 1.58 20.17; Ta 2.75 4.70 20.94; Ta 2.79 1.57 21.17; Ta -0.14 3.19 21.29; N 0.96 4.82 22.26; N 3.48 3.35 22.41; N 0.93 1.58 22.45; Ta 4.51 1.61 23.49; Ta -0.90 4.80 23.61; Ta 1.52 3.40 23.73"}}, "notes_on_the_results": {"doubts": ["In this stack, the bottom electrode's plane 2, counted from the film, rearranged, with atoms 0.8 Å (rms) from its crystal's sites.", "In this stack, a finer k-mesh moves PBEsol's barriers by up to 0.112 eV (6.9% of its gap), and the voltage across the film from 0.468 to 0.433 V (by 8%).", "In this stack, in r²SCAN+rVV10 a band edge at a face is past the Fermi level, so carriers have spilled into the film. "]}, "run_times": ["r²SCAN+rVV10 relaxation of the film's bulk crystal in VASP (12 atoms): 1,563 s on 32 vCPUs (AMD EPYC).", "r²SCAN+rVV10, PBEsol, LDA, RPBE, TASK band edges of the film's bulk crystal in VASP (12 atoms): 233 s on 32 vCPUs (AMD EPYC).", "HSE06 band edges of the film's bulk crystal in VASP (12 atoms): 1,247 s on 32 vCPUs (AMD EPYC).", "r²SCAN+rVV10 Berry phases and PBEsol optical permittivity of the film's bulk crystal in VASP (12 atoms): 594 s on 32 vCPUs (AMD EPYC).", "r²SCAN+rVV10 relaxation of an electrode's bulk crystal in VASP (8 atoms): 528 s on 16 vCPUs (AMD EPYC).", "search for an interface's structure with the learned potential PET-MAD, 2 runs (45 atoms): 175 to 315 s each on 32 vCPUs (AMD EPYC, Intel Xeon).", "first relaxation of a capacitor with the learned potential PET-MAD, 6 runs (57 to 69 atoms): 18 to 29 s each on 8 vCPUs (AMD EPYC, Intel Xeon).", "r²SCAN+rVV10 relaxation of a capacitor in VASP, with steps from PET-MAD, 7 runs (57 to 69 atoms): 1,347 to 3,238 s each on 32 vCPUs (AMD EPYC, Intel Xeon).", "r²SCAN+rVV10 single point of a capacitor in VASP, with Bader charges by critic2 (69 atoms): 766 s on 32 vCPUs (AMD EPYC).", "PBEsol, LDA, RPBE single points of a capacitor in VASP (69 atoms): 866 s on 32 vCPUs (AMD EPYC).", "PBEsol single point of a capacitor in VASP (69 atoms): 429 s on 32 vCPUs (AMD EPYC).", "r²SCAN+rVV10 single point of a capacitor with spin in VASP (69 atoms): 1,875 s on 32 vCPUs (AMD EPYC).", "r²SCAN+rVV10 band edges and Berry phase of a crystal that repeats the film's middle in VASP (12 atoms): 98 s on 32 vCPUs (AMD EPYC)."]}